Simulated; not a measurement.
{"property": "adsorption energy", "adsorbate": "ZrCl4", "adsorbate_name": "zirconium tetrachloride", "adsorbate_formula": "Cl4Zr", "surface": "bare Rh(111)", "series": ["Adsorption of compounds of Zr on bare Rh(111), changing the ligands", "Adsorption of the compounds MCl4 on bare Rh(111), changing the central atom M", "Adsorption of ZrCl4 on the close-packed faces of bare metals, changing the metal"], "definition": "The energy of the slab with one adsorbate, less those of the relaxed clean slab and the free adsorbate, so that a negative one means binding. It has no zero-point, thermal or spin–orbit term.", "method": "Plane-wave PAW DFT, with a dipole correction and Gaussian smearing of 0.2 eV, extrapolated to none. r²SCAN+rVV10 relaxed the slabs at a cutoff of 570 eV with a shifted 2×2 mesh, and their energies are single points with a Γ-centred 3×3 mesh. rev-vdW-DF2 and vdW-DF2 each relaxed the lowest structure and its references again, with no search of its own (so a looser form may be lower in it) and with the slab scaled to its own lattice, at 510 eV (570 for vdW-DF2). The free adsorbate is in a box, at Γ with 0.01 eV of smearing. The DFT code's cutoffs are the middle of a smooth edge, and its single points have its search for lower electronic states. The slab's runs have no spin, though r²SCAN+rVV10 would lower the clean one's free energy at this smearing by 0.10 eV by making it magnetic, which is probably an artefact.", "slab": "The slab was cut from the bulk crystal, with 4 atomic layers. The lowest 2 are held at the bulk's places. Its cell has 64 Rh, and one adsorbate on one side, which is 1.01 per nm².", "search": "The learned potential PET-MAD with D3 and another learned potential proposed poses from 208 starts and 48 further moves. DFT took a few steps in 10 trials, and went on to relax 4. The search was for the whole molecule, and didn't look for its reactions, whose products may lie much lower. Starts were put in contact, so a barrier may lie between the gas and a structure here.", "known_errors": "Against 16 measured energies of NH₃ and small organic molecules on Cu, Ag, Au and Pt, r²SCAN+rVV10 failed our check. It missed them by 0.22 eV on average (31% of their mean), always binding too strongly, and changes between like cases by 0.22 eV (42%). The other methods' errors in the energies were 11% in rev-vdW-DF2, 34% in vdW-DF2 and 55% in RPBE (4 cases). None of those adsorbates had Cl or Zr. Against the RPA on its own structures, on Cu, Ru, Mo and TiN, r²SCAN+rVV10 bound molecules more strongly by 0.42 eV on average (44%, in 38 cases), and atoms and radicals by 0.45 eV (12%, in 17). rev-vdW-DF2 did so by 21% and 13%. In 70 random cases, two searches that were at least as thorough as this one differed by over 0.05 eV in five (by up to 1.2 eV, or about 50%), and in a sixth only one of them found a minimum with the molecule whole. So a lower structure is missed in a few per cent or more. In 25 cases, 1.3 to 2 times the area moved the energy by 0.02 eV on average (1%), and 0.19 at most. On ten metallic faces two more held layers moved CO's and O's energies by 0.06 eV on average (2%), and by 0.13 at most.", "adsorption_energy_eV": {"r²SCAN+rVV10": -2.87, "rev-vdW-DF2": -2.31, "vdW-DF2": -1.37}, "agreement": "The 3 functionals agree on the sign. They span 1.50 eV, or 52% of r²SCAN+rVV10's value.", "log10_of_the_desorption_rate_per_s": {"about": "Only an estimate, which takes the binding energy for the barrier. Its prefactor of 1e16 per second is assumed, and could be off by two or three powers of ten. Each 0.1 eV of error in the energy is about another, and r²SCAN+rVV10 mostly binds too strongly, so the true rate is probably higher, and may lie outside the range. A reaction may come first.", "150 °C": {"r²SCAN+rVV10": -18, "range_over_the_functionals": [-18, 0]}, "300 °C": {"r²SCAN+rVV10": -9, "range_over_the_functionals": [-9, 4]}}, "in_r²SCAN+rVV10": {"geometry": {"about": "A bond here is a distance within 0.4 Å of the sum of two covalent radii, or 0.3 Å with H.", "binding": "Its Zr is bonded to 4 Rh of the surface; 4 of its Cl are each bonded to 1 Rh of the surface.", "bonds_to_the_surface": {"adsorbate Zr (which had bonds to 4 Cl) to surface Rh": {"ang": [2.35, 2.96, 3.22, 3.24], "bond_index_ICOBI": [1.12, 0.26, 0.14, 0.13]}, "adsorbate Cl (which had bonds to 1 Zr) to surface Rh": {"ang": [2.41, 2.47, 2.48, 2.5], "bond_index_ICOBI": [0.28, 0.25, 0.24, 0.25]}}, "height_of_its_lowest_Zr_over_the_outermost_Rh_ang": 2.17, "its_most_changed_bonds_free_and_adsorbed_ang": {"Zr–Cl": [[2.323, 2.572], [2.323, 2.538], [2.324, 2.522], [2.323, 2.514]]}, "largest_move_in_the_slab_but_for_H_ang": {"Rh": 0.13}, "shortest_distance_to_its_periodic_images_ang": 5.65}, "parts_of_the_energy_eV": {"straining_the_slab": 0.31, "straining_the_adsorbate": 2.93, "between_its_periodic_images_without_the_slab": 0.01, "joining_the_two_in_those_shapes": -6.12}, "rVV10's_term_within_the_whole_eV": -0.86, "bader_charges_e": {"net_on_the_adsorbate's_atoms": -0.31, "at_its_closest_bonds_before_and_after": {"adsorbate Cl (which had bonds to 1 Zr)": [-0.59, -0.57], "adsorbate Zr (which had bonds to 4 Cl)": [2.35, 2.04], "surface Rh": [-0.06, -0.33]}}, "dipole_of_the_free_adsorbate_debye": 0.01, "work_function_clean_and_covered_eV": [5.23, 5.01], "d_band_centre_of_the_clean_site_from_the_fermi_level_eV": {"Rh": -1.91}, "vibrations": {"about": "Harmonic and unscaled. The slab is fixed but for atoms bonded to the adsorbate (unless 6.5 or more times as heavy as their partner), so some modes are partly the slab's. The zero-point change is with all of it fixed. The adsorbed list has only modes with over 12% of their kinetic energy on the adsorbate. Modes against the surface are rough, and those under 100 cm⁻¹ aren't listed.", "free_per_cm": [425, 423, 422, 373, 105, 104, 104], "adsorbed_per_cm": [289, 281, 266, 257, 236, 203, 197, 179, 174, 169, 151, 137, 137, 129, 126, 115, 113, 109, 108], "change_of_zero_point_energy_on_adsorption_eV": 0.01}, "other_relaxed_structures": [{"binding": "Its Zr is bonded to 2 Rh of the surface; 3 of its Cl are each bonded to 1 Rh of the surface.", "closest_bonds": ["adsorbate Zr (which had bonds to 4 Cl) to surface Rh, 2.44 Å", "adsorbate Zr (which had bonds to 4 Cl) to surface Rh, 2.98 Å"], "energy_from_the_same_zero_eV": -2.86}, {"binding": "Its Zr is bonded to 1 Rh of the surface; 4 of its Cl are each bonded to 1 Rh of the surface.", "closest_bonds": ["adsorbate Zr (which had bonds to 4 Cl) to surface Rh, 2.30 Å", "adsorbate Cl (which had bonds to 1 Zr) to surface Rh, 2.47 Å"], "energy_from_the_same_zero_eV": -2.82}], "structure": {"about": "In Å, from the slab's nearest atom, with z along the outward normal.", "cell_ang": [[10.714, 0.0, 0.0], [-5.357, 9.279, 0.0], [0.0, 0.0, 27.0]], "adsorbate": ["Zr 0.64 -0.01 2.26", "Cl -1.91 -0.05 2.59", "Cl 3.16 0.06 2.57", "Cl 0.84 -2.50 2.59", "Cl 0.74 2.49 2.57"], "nearest_atoms_of_the_slab": ["Rh 0.00 0.00 0.00", "Rh 2.76 -0.02 0.19", "Rh 1.36 2.36 0.18", "Rh 1.37 -2.36 0.18", "Rh -2.63 0.00 0.19", "Rh -1.34 2.34 0.05", "Rh -1.33 -2.35 0.06", "Rh 5.40 -0.01 0.07", "Rh 0.03 4.66 0.06", "Rh 0.03 -4.67 0.06", "Rh 4.06 2.32 0.07", "Rh 4.07 -2.34 0.07", "Rh 2.71 -4.65 0.06", "Rh 2.71 4.64 0.06"]}}, "as_the_other_functionals_relaxed_it": {"rev-vdW-DF2": {"lattice_longer_by_percent": 0.6, "bond_from_its_Zr_to_Rh_ang": 2.38}, "vdW-DF2": {"lattice_longer_by_percent": 4.3, "binding": "Its Zr is bonded to 2 Rh of the surface; 3 of its Cl are each bonded to 1 Rh of the surface.", "bond_from_its_Zr_to_Rh_ang": 2.52}}, "orbital_levels_from_the_vacuum_eV": {"about": "An empty level within 1.2 eV of the vacuum is left out.", "r²SCAN+rVV10": {"free_adsorbate": {"highest_filled": -8.67, "lowest_empty": -3.37}}}, "runs_below": "They are those on the slab with its adsorbate, and any that ran out of memory. The references' had like inputs, and are left out with their warnings. The first steps were stopped after six on purpose, which the DFT code can call a failure.", "run_times": ["relaxations with a learned potential, and not DFT (69 atoms): 31 s on one shared H100.", "search for poses with the learned potential PET-MAD-S 1.6.0 and D3 (69 atoms): 794 s on 16 vCPUs (Intel Xeon).", "r²SCAN+rVV10 first steps from several poses in the DFT code, 3 runs (69 atoms): 353 to 2,294 s each on 8 vCPUs (AMD EPYC, Intel Xeon).", "r²SCAN+rVV10 relaxation, 3 runs (69 atoms): 116 to 212 s each on 8 vCPUs (AMD EPYC).", "r²SCAN+rVV10 forces at displaced structures, for vibrations, in the DFT code (69 atoms): 5,737 s on 8 vCPUs (AMD EPYC).", "run in the DFT code that needed more memory: 450 s on 8 vCPUs (AMD EPYC).", "r²SCAN+rVV10 single point (69 atoms): 941 s on 16 vCPUs (Intel Xeon).", "r²SCAN+rVV10 single point, 2 runs (69 atoms): 295 to 444 s each on 8 vCPUs (AMD EPYC).", "rev-vdW-DF2 relaxation (69 atoms): 105 s on 8 vCPUs (AMD EPYC).", "rev-vdW-DF2 single point (69 atoms): 101 s on 8 vCPUs (AMD EPYC).", "vdW-DF2 relaxation (69 atoms): 368 s on 8 vCPUs (AMD EPYC).", "vdW-DF2 single point (69 atoms): 288 s on 8 vCPUs (Intel Xeon)."]}